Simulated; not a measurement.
{"property": "local vibrational modes of a defect", "host": "bulk 2H-MoS₂", "formula": "MoS2", "defect": "N on a site of S paired with Se on a site of S", "symbol": "N_S–Se_S", "charge": "0", "space_group_of_the_host": "P6_3/mmc", "series": ["Local modes of N on a site of S paired with another defect, in bulk 2H-MoS₂", "Local modes of N_S–Se_S in bulk 2H-MoS₂, by charge", "Local modes of N_S–Se_S(0) across hosts"], "method": "Every value is calculated by DFT, and not measured, in the plane-wave PAW program VASP 6.6.1, and is in the meta-GGA r²SCAN unless it's under another method's name. The cell has 72 sites, on the measured lattice (Physical Review B 65, 0921051, 2002), with one mean-value k-point, a cutoff of 500 eV and the PAW files Mo_sv_GW, N_GW_new, S_GW and Se_GW. Each run began with a rough one in PBEsol. The form and spin that it starts from were the lowest at this charge in HSE06, in a search of many sites, shapes and spins in our DFT code, on an earlier build, in which this charge is stable for some Fermi levels. That leaves out states whose carrier spreads into the host's bands. Such a search misses a lower form in about 4% of cases. r²SCAN relaxed that start, and moved the light atom (N#1) by ±0.02 Å along three axes. The other force constants began as the perfect supercell's in r²SCAN, with guessed springs for new bonds. Those that a local mode needs were then calculated, by further moves along it, until at least 95% of it lay along calculated moves. That analysis is by our own code. To compare methods, the screened hybrid HSE06 and the GGAs PBEsol and RPBE were each set to relax the defect in that cell, and to move it there along the highest of those modes, up to three (only the highest of a degenerate set), allowing for a small change in their shape. All keep that one lattice. Each method's own would change its values. There is no dispersion term, spin–orbit coupling, temperature or zero-point expansion of the lattice.", "lab_check": "For modes of heavier atoms, r²SCAN passed a check against 45 measured lines in semiconductors, with none in an oxide. It found no mode for one. Its harmonic values of the rest were 2.0% off on average and 9% at worst, and its changes between defects in one host were 8% off, with the right sign in 269 of the 270 that were over 3%. HSE06 was about 2% off, and PBEsol and RPBE 3 to 4% too low. Over both H and heavier atoms, 45 isotope shifts were 4.6% off. Most of the measured lines were read in abstracts, reviews and tables, and no mode in a gap of the host's bands was among them.", "known_error": "In 95 defects in oxides, nitrides and other crystals with wide gaps, a cell of about twice this size changed local modes by 0.5% on average and 2.6% at most, but for one that relaxed otherwise. A 2×2×2 k-mesh changed those of about 120 defects by 0.2% on average and 3% at most. Harder PAW files at 950 eV changed 115 defects' modes by 0.5% on average and 7% at most. Moving every atom changed three defects' by at most 0.2%. A mode near a band's edge can count as local in one cell and not in another, and one can be missed if it's weakly localised, above all in a gap, or if it lies mostly on a displaced neighbour. Under 1,000 cm⁻¹ HSE06's values, which come from its forces, are now and then rough. ", "definitions": "A local mode here lies outside the perfect crystal's phonon bands (over 1% above their top, or in a gap and 2.5% clear of them), and has at least 30% of its kinetic energy on the light atoms and their neighbours. The defect's other atoms may have modes of their own, which are given apart, and only where they were calculated and lie over 2% above the bands. The point group is that of the atoms within about 3 Å of the defect, to 0.05 Å. Modes that it makes degenerate are given as one, at their mean, since the cell's shape and its k-points can split them, and can lower the point group too. Wavenumbers are harmonic unless they're called anharmonic, and are for each element's commonest isotope. Whether a mode shows in infrared absorption or Raman scattering isn't calculated. A light atom's force constants and own wavenumbers are with every other atom held, along its three principal axes, and aren't lines of a spectrum. Its quartiles are those of the wavenumbers among which its kinetic energy along that axis is shared once all atoms move. Inside the host's bands these are rough, since they rest mostly on the perfect crystal's force constants, and are no sharp lines. A small v is a vacancy.", "structure_in_r²SCAN": {"shape": "One N lies 0.57 Å from a 3-fold site of S, with 3 Mo at 2.00 to 2.01 Å. One Se lies on a 3-fold site of S, with 3 Mo at 2.51 to 2.53 Å, 5 S at 3.13 to 3.22 Å and 1 N at 3.21 Å. Those two atoms are 3.21 Å apart.", "point_group": "C1", "atoms_Å": {"N#1": "0.000 0.000 0.000", "Mo#2": "1.506 0.855 1.001", "Mo#3": "0.002 -1.730 1.013", "Mo#4": "-1.500 0.875 1.006", "Se#5": "1.560 2.705 -0.731"}, "largest_force_left_eV/Å": 0.009}, "electrons_in_r²SCAN": {"net_spin_μB": 1, "moments_in_the_atoms'_spheres_μB": {"N#1": 0.15}, "least_gap_within_one_spin_at_the_k_point_eV": 0.53, "energies_of_other_net_spins_above_it_unrelaxed_eV": {"3 μB": 1.63}}, "top_of_the_host's_phonon_bands_in_r²SCAN": "476 cm⁻¹, from the force constants of a perfect cell of 120 sites. Those lack the long-range field of the longest longitudinal optical waves, which may lie higher, or in a gap. Without that field a gap among the optical bands can also close, and a mode in it then isn't listed.", "local_modes": [{"r²SCAN_wavenumber_cm⁻¹": 599, "degeneracy": 1, "lies": "26% above the host's phonon bands", "shares_of_its_kinetic_energy": {"N#1": 0.87, "Mo#2": 0.03, "Mo#3": 0.03, "Mo#4": 0.02}, "moves_for_a_longest_of_1": {"N#1": "-0.07 0.00 -1.00", "Mo#2": "0.05 0.03 0.04", "Mo#3": "0.00 -0.05 0.05", "Mo#4": "-0.04 0.02 0.04"}, "changes_of_bonds_with_those_moves": {"N#1–Mo#2": 0.62, "N#1–Mo#3": 0.57, "N#1–Mo#4": 0.51}, "direction_of_N#1's_move": "4° from the c axis", "isotopes_in_r²SCAN": [{"change": "¹⁵N in place of ¹⁴N at N#1", "wavenumber_cm⁻¹": 581, "shift_cm⁻¹": -17.5}], "by_method_cm⁻¹": {"r²SCAN": 599, "HSE06": 614, "PBEsol": 585, "RPBE": 578}, "methods'_range_as_%_of_their_mean": 6.2}, {"r²SCAN_wavenumber_cm⁻¹": 564, "degeneracy": 1, "lies": "19% above the host's phonon bands", "shares_of_its_kinetic_energy": {"N#1": 0.92, "Mo#2": 0.02, "Mo#4": 0.02}, "moves_for_a_longest_of_1": {"N#1": "-0.94 -0.33 0.07", "Mo#2": "0.05 0.02 0.02", "Mo#3": "0.05 0.02 -0.01", "Mo#4": "0.05 0.01 -0.01"}, "changes_of_bonds_with_those_moves": {"N#1–Mo#2": 0.87, "N#1–Mo#3": -0.34, "N#1–Mo#4": -0.63}, "direction_of_N#1's_move": "86° from the c axis", "isotopes_in_r²SCAN": [{"change": "¹⁵N in place of ¹⁴N at N#1", "wavenumber_cm⁻¹": 547, "shift_cm⁻¹": -17.6}], "by_method_cm⁻¹": {"r²SCAN": 564, "HSE06": 566, "PBEsol": 562, "RPBE": 550}, "methods'_range_as_%_of_their_mean": 2.8}, {"r²SCAN_wavenumber_cm⁻¹": 558, "degeneracy": 1, "lies": "17% above the host's phonon bands", "shares_of_its_kinetic_energy": {"N#1": 0.93, "Mo#3": 0.02, "Mo#4": 0.02}, "moves_for_a_longest_of_1": {"N#1": "-0.33 0.95 0.02", "Mo#2": "0.01 -0.05 0.00", "Mo#3": "0.02 -0.05 0.02", "Mo#4": "0.02 -0.05 -0.01"}, "changes_of_bonds_with_those_moves": {"N#1–Mo#2": -0.18, "N#1–Mo#3": 0.86, "N#1–Mo#4": -0.71}, "direction_of_N#1's_move": "89° from the c axis", "isotopes_in_r²SCAN": [{"change": "¹⁵N in place of ¹⁴N at N#1", "wavenumber_cm⁻¹": 540, "shift_cm⁻¹": -17.4}], "by_method_cm⁻¹": {"r²SCAN": 558, "HSE06": 561, "PBEsol": 554, "RPBE": 543}, "methods'_range_as_%_of_their_mean": 3.3}, {"r²SCAN_wavenumber_cm⁻¹": 253, "degeneracy": 1, "lies": "in the gap between the host's phonon bands, from 241 to 287 cm⁻¹", "motion": "It's mostly a motion of other atoms, with under a tenth of its kinetic energy on N#1.", "shares_of_its_kinetic_energy": {"Mo#3": 0.19, "Mo#2": 0.19, "Mo#4": 0.14, "Se#5": 0.04}, "moves_for_a_longest_of_1": {"N#1": "-0.01 -0.07 0.71", "Mo#2": "0.79 0.57 -0.09", "Mo#3": "-0.02 -1.00 0.04", "Mo#4": "-0.78 0.37 0.03", "Se#5": "-0.07 -0.42 -0.28"}, "changes_of_bonds_with_those_moves": {"N#1–Mo#2": 0.48, "N#1–Mo#3": 0.47, "N#1–Mo#4": 0.43}}], "light_atoms_in_r²SCAN": [{"atom": "N#1", "neighbours_Å": {"Mo#2": 2.0, "Mo#3": 2.005, "Mo#4": 2.007}, "principal_axes": [{"axis": "0.11 0.00 0.99", "force_constant_eV/Å²": 16.6, "own_wavenumber_cm⁻¹": 567, "quartiles_cm⁻¹": [600, 600, 600]}, {"axis": "0.93 0.36 -0.11", "force_constant_eV/Å²": 15.4, "own_wavenumber_cm⁻¹": 547, "quartiles_cm⁻¹": [560, 560, 560]}, {"axis": "-0.36 0.93 0.04", "force_constant_eV/Å²": 15.1, "own_wavenumber_cm⁻¹": 541, "quartiles_cm⁻¹": [560, 560, 560]}]}], "bonds_by_method_Å": {"mean from N#1 to Mo#2, Mo#3 and Mo#4": {"r²SCAN": 2.004, "HSE06": 1.994, "PBEsol": 2.001, "RPBE": 2.015}}, "host_crystal": {"primitive_cell_Å": ["3.1690 0.0000 0.0000", "-1.5845 2.7444 0.0000", "0.0000 0.0000 12.3240"], "supercell_matrices": {"72 sites": [[2, 4, 0], [2, -2, 0], [-1, 0, -1]]}}, "run_times": ["r²SCAN relaxation, force constants and local modes, in VASP, in the small cell (72 atoms): 4,793 s on 16 vCPUs (Intel Xeon).", "HSE06 relaxation and displacements, in VASP, in the small cell (72 atoms): 9,071 s on 32 vCPUs (Intel Xeon).", "PBEsol relaxation and displacements, in VASP, in the small cell (72 atoms): 1,179 s on 16 vCPUs (Intel Xeon).", "RPBE relaxation and displacements, in VASP, in the small cell (72 atoms): 1,699 s on 16 vCPUs (AMD EPYC).", "r²SCAN single point at another spin, in VASP, in the small cell (72 atoms): 348 s on 16 vCPUs (AMD EPYC)."]}